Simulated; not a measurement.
{"formula": "Fe3Si", "space_group": "Fm-3m", "property": "dilute substitutional solute", "of": {"solute": "P"}, "method": {"name": "r²SCAN supercell, relaxed in a fixed cell and corrected for its strain", "program": "dft", "known_error": "In pure non-magnetic metals, plain r²SCAN missed 22 measured heats of solution by 0.13 eV on average and up to 0.5, 32 changes of volume by 0.6 Å³ and up to 3.8, with transition metals' the worst, and 18 bindings with a vacancy by 0.07 eV and up to 0.2, and all three heats at saturation were 0.3 to 0.7 eV too high; no compound was checked; no magnet was checked in this functional."}, "notes": ["One atom of P took the place of one of Si or Fe in a ferromagnetic supercell of 64 atoms that repeats every 9.7 Å, and the atoms were relaxed in the fixed cell. Each of three unlike sites was calculated.", "An element's sites are numbered in the order in which the structure lists them.", "The remaining notes are on the crystal's structure and ground state.", "A real form can lie above another if it is made at high pressure or temperature. DFT can also misrank two forms, as r²SCAN puts rutile above anatase, and hcp Co above bcc.", "r²SCAN puts the magnetic metals Cr, Fe and Co too low in energy beside many of their compounds, so one that has been made can seem unstable, most of all where that element is among its competing phases.", "r²SCAN can give a metal moments that are too large, or that the real one lacks, and can choose the wrong order."], "structure": {"cell": {"a": 5.621}, "sites": [["Fe", "4a", 0, 0, 0], ["Fe", "8c", 0.25, 0.25, 0.25], ["Si", "4b", 0.5, 0.5, 0.5]], "relaxed_in": "r²SCAN", "starting_structure": "a measured one from the Crystallography Open Database"}, "values": {"replaces": "Si", "heat_of_solution_from_its_element_eV": -0.34, "chemical_potential_of_the_replaced_atom_for_that_heat_from_its_element_eV": -0.62, "heat_of_solution_at_saturation_eV": 0.52, "change_of_volume_Å3_per_solute_atom": -1.6}, "ground_state": {"method": "r²SCAN", "program": "dft", "energy_above_hull_meV_per_atom": 15, "magnetic_order": "ferromagnetic"}, "notes_on_the_results": {"notes": ["Its heat of solution on Si is −0.34 eV, counted from black P (space group Cmce; measured enthalpies usually start from red P or else from white P, which lies higher), so dissolving it gives off heat. That is for the growth of the host that favours the solute most, with a chemical potential, counted from the element at 0 K, of −0.62 eV for Si, in equilibrium with solid Fe₅Si from Alexandria. The heat would be 0.34 eV on Fe1 and 0.91 eV on Fe2, in the growth that favours each. So those differences needn't be site preferences. The P prefers the site of Si to that of Fe1 by 0.75 eV where the host is grown poorest in Si, and the site of Si to that of Fe1 by 0.49 eV where it is poorest in Fe. At saturation the heat on Si is 0.52 eV, with chemical potentials, counted from the elements at 0 K, of −0.82 eV for P and −0.57 eV for Si, in equilibrium with solid Fe₃P from the Materials Project. The higher the heat at saturation, the less dissolves.", "With the P on Si, relaxing moves the nearest atoms: 14 Fe by 0.01 Å inwards on average. The P stays on the site, and as nearest neighbours has 14 Fe at 2.40 to 2.84 Å. By the cell's stress and the host's bulk modulus, each atom of P would shrink the crystal by 1.6 Å³, or 14% of a mean atom's volume. The P has next to no moment. It leaves the crystal's net moment as it is.", "On Fe1 the P would change the volume by +0.4 Å³, has a moment of 0.13 μB against the host's, and has 8 Fe at 2.22 to 2.43 Å and 6 Si at 2.58 to 3.29 Å. On Fe2 it would change the volume by +3.9 Å³, has next to no moment, and has 10 Fe at 2.40 to 2.78 Å and 4 Si at 2.63 Å.", "No site between the atoms was calculated. Each cell was relaxed again after the P had been pushed 0.3 Å off its place, so that no symmetry could hold it. That lowered the cell's energy by 0.05 eV for the lone P on Fe1, and the results above are for that form. A lower form may still have been missed. Zero-point motion and the entropy of vibrations are left out.", "The remaining notes are on the crystal's structure and ground state.", "The crystal lies 15 meV per atom above another structure of this formula, one from our own calculations in space group Pm-3n."]}, "run_times": {"this_property": ["Choice of a supercell: 3 s on 16 vCPUs (AMD EPYC).", "r²SCAN single point, 3 runs (4 atoms, 3,456 k-points, spin-polarised): 7 to 11 s each on 4 vCPUs (AMD EPYC), summing to 29 s.", "r²SCAN single point, 4 runs (64 atoms, 6×6×6 k-mesh, spin-polarised): 58 s to 16 min each on 16 vCPUs (AMD EPYC), summing to 20 min.", "r²SCAN relaxation in a fixed cell, 10 runs (64 atoms, 3×3×3 k-mesh, spin-polarised): from 21 s (4 steps) to 7.4 min (11 steps) on 16 vCPUs (AMD EPYC), summing to 21 min.", "Together these used 11 vCPU-hours.", "Its runs, timed or not, include those on the perfect crystal, but not any shared ones behind its elements' energies and its competing phases."]}}